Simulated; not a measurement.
{"formula": "Ca2Au17", "space_group": "R-3m", "property": "Mössbauer parameters", "of": {"nucleus": "197Au"}, "method": {"name": "r²SCAN", "program": "dft", "known_error": "Those of linear gold(I) were 11 to 38% too small, and those of square-planar gold(III) up to 1.9 mm/s off, most of all where the measured one is near zero."}, "notes": ["Spin–orbit coupling is left out, which can move the gradients at and beside Au. In our tests it moved some heavy elements' by next to nothing, and Bi's in Bi₂Se₃ by over half.", "Where the asymmetry is near 1, the signs and Vzz's axis say little."], "structure": {"cell": {"a": 9.614, "c": 13.96}, "sites": [["Ca", "6c", 0, 0, 0.3385], ["Au", "6c", 0, 0, 0.1031], ["Au", "9d", 0.5, 0, 0.5], ["Au", "18f", 0.3153, 0, 0], ["Au", "18h", 0.1642, 0.8358, 0.4904]], "relaxed_in": "r²SCAN", "starting_structure": "a calculated one from the Alexandria database"}, "values": {"sites": {"Au1": {"isomer_shift_mm_per_s": null, "quadrupole_splitting_mm_per_s": 0.98, "Vzz_1e21_V_per_m2": 9.27, "asymmetry": 0, "Vzz_axis": "along c (towards a neighbouring Au)"}, "Au2": {"isomer_shift_mm_per_s": null, "quadrupole_splitting_mm_per_s": -1.65, "Vzz_1e21_V_per_m2": -13.7, "asymmetry": 0.93, "Vzz_axis": "at right angles to c"}, "Au3": {"isomer_shift_mm_per_s": null, "quadrupole_splitting_mm_per_s": -2.29, "Vzz_1e21_V_per_m2": -21.5, "asymmetry": 0.14, "Vzz_axis": "at 28° to its shortest bond (to Au)"}, "Au4": {"isomer_shift_mm_per_s": null, "quadrupole_splitting_mm_per_s": -2.36, "Vzz_1e21_V_per_m2": -21.4, "asymmetry": 0.51, "Vzz_axis": "at right angles to c"}}}, "ground_state": {"method": "r²SCAN", "program": "dft", "energy_above_hull_meV_per_atom": 22, "magnetic_order": "none"}, "notes_on_the_results": {"notes": ["The parameters are for atoms at rest. Velocities are for the γ ray of 77.3 keV. The splitting has the sign of eQVzz, for the ground level's tabulated quadrupole moment Q of +547 mb (Stone, IAEA, INDC(NDS)-0833, 2021). A site's number counts its element's sites in the structure's order.", "At Au1 the isomer shift comes out as +0.52 mm/s.", "At Au2 the isomer shift comes out as +0.34 mm/s.", "At Au3 the isomer shift comes out as +0.98 mm/s.", "At Au4 the isomer shift comes out as +0.53 mm/s.", "By Löwdin's projections in the DFT code, Au2's d orbitals hold 9.73 electrons, and dxy + dx²−y² − (dxz + dyz)/2 − dz² is +0.03, with z along the axis of Vzz; Au3's d orbitals hold 9.77 electrons, and dxy + dx²−y² − (dxz + dyz)/2 − dz² is +0.04, with z along the axis of Vzz; Au4's d orbitals hold 9.74 electrons, and dxy + dx²−y² − (dxz + dyz)/2 − dz² is +0.04, with z along the axis of Vzz. These counts move charge from anions to cations, so they compare only between sites with like neighbours, and to about 0.03 electron. A positive imbalance makes Vzz more positive, but uneven p orbitals, which aren't counted, often outweigh it.", "The isomer shift is against a source in Pt, from the density at the nucleus by a straight line that is fitted to the measured shifts of 12 sites. It misses those by nearly a fifth of their range, so the shift isn't given as a value."]}, "run_times": {"this_property": ["r²SCAN single point with electric field gradients (19 atoms, 9×9×9 k-mesh): 2.3 min on 16 vCPUs (Intel Xeon).", "r²SCAN single point with electric field gradients on a coarser k-mesh as a check (19 atoms, 256 k-points): 75 s on 4 vCPUs (Intel Xeon).", "r²SCAN single point (19 atoms, 256 k-points): 21 s on 16 vCPUs (Intel Xeon).", "Together these used 48 vCPU-minutes."]}}